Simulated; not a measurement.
{"material": "P-3m1 ZrTe₂(0001) on Pnma TlF₃(101)", "family": "metals on semiconductors and insulators", "design": {"substrate": "TlF3", "film": "ZrTe2", "fit": 1}, "method": "One abrupt interface between two stoichiometric slabs in vacuum, at 0 K, with the film strained to the substrate. Indices are on the axes of each space group's standard setting. Each crystal was relaxed beforehand in r²SCAN+rVV10 in VASP. The learned potential PET-MAD ranked its faces and endings, and with D3 chose the arrangement, and but for magnetic metals and some other magnets set the film's thinning and inner displacements and each slab's far face, which DFT holds as they are. r²SCAN+rVV10 in our DFT code (PAW, 480 eV, dipole correction) relaxed up to 6 Å on each side of the interface, and the same atoms of each slab alone, for up to three pairs of endings. The values are those of the pair with the highest work of separation less the cost of its two cuts, which is the potential's less what the bare slabs gain in DFT. Band edges are those of the unstrained bulk crystals in HSE06, plus any spin–orbit shift from r²SCAN in VASP, lined up by the atoms' potentials in each slab's middle, and followed to the interface along any field there.", "check_against_measurements": {"summary": "The barriers were compared with published measurements on 249 pairs, whatever face was measured and with a pair's two barriers related by its measured gap, and were 0.45 eV off for electrons and 0.53 for holes (root mean square), with the largest misses on wide gaps. Their differences between two substrates under one metal beat predicting none, though for electrons only narrowly without the gaps of over 5 eV, but those between two metals on one substrate didn't: they were 0.44 eV off against 0.38, though 70% of those measured at 0.2 eV or more had the right sign. The works were compared with those of 62 pairs, mostly from liquid drops on ceramics or glass and then raised by 28% (the median by which the solid metals' calculated surface energies exceed their liquids' measured surface tensions), and were 0.76 J/m² too high on average, most of all on nitrides, SiC and diamond, and their differences were worse than predicting none (1.04 against 0.54 J/m²). The dipole is unchecked. Where two metals' barriers were calculated to differ by 0.65 eV or more, the measured difference was typically a third of that, so a ranking of metals is the calculation's, and may not hold in real contacts. The 25 electron barriers that were calculated at 0.6 eV or less, with 1.5 eV or more for holes, were 0.5 eV too low on average. About a fifth of the library was added after this comparison: most of its magnets, ordered alloys and semimetals, every crystal of over 24 atoms, and those with Pr, Nd or a noble gas. Eleven electron barriers with those metals, seven of them Cr's, were then 0.77 eV off, or 0.43 without Cr on BN, which was 2.2 eV too low. Three more were stopped unfinished.", "properties": {"electron barrier": {"bar": "missed, with an error in a change of substrate of 0.63 eV, against a bar of 0.40 and 1.31 for predicting no change", "least_change_taken_as_resolved": "0.65 eV"}, "hole barrier": {"bar": "missed, with an error in a change of substrate of 0.80 eV, against a bar of 0.40 and 1.71 for predicting no change", "least_change_taken_as_resolved": "0.8 eV"}}, "failed": {"a barrier's change between two metals on one substrate": "an error of 0.44 eV, against a bar of 0.40 and 0.38 for predicting no change", "work of separation": "an error in a change of 1.04 J/m², against a bar of 0.45 and 0.54 for predicting no change"}}, "known_limit": "Against measurements of liquid metals on crystals with a gap, this method's works of separation did worse than predicting no change. They are those of ideal, clean faces, and can be many times the measured ones, above all on diamond, SiC and nitrides.", "warnings": ["Nothing tests how far the two crystals would react in time, or whether this interface could be grown. Other faces, endings or oxygen contents can give very different values."], "caution": "Some of these results are doubtful; see the notes after them.", "substrate": {"formula": "TlF3", "space_group": "Pnma", "lattice_lengths_A": [5.979, 6.957, 4.694], "face": "(101)", "cells_in_the_ending": 1, "outer_planes_before_relaxing": "F, F₃ at 1.0 Å, Tl at 1.5 Å, TlF₂ at 2.0 Å (the cut goes through a plane of F₂, and leaves it partly filled, with F)", "on_the_relaxed_bare_face": "each element's outermost atom lies at a depth of 0.0 Å for F and 1.4 Å for Tl", "hse06_gap_eV": 3.24, "r2scan_rvv10_gap_without_spin_orbit_coupling_eV": 1.88, "spin_orbit_coupling_included": true, "bare_ionisation_energy_eV": 10.96, "bare_electron_affinity_eV": 7.72}, "film": {"formula": "ZrTe2", "space_group": "P-3m1", "lattice_lengths_A": [3.989, 3.989, 6.779], "face": "(0001)", "cells_in_the_ending": 1, "outer_planes_before_relaxing": "Te, Zr at 1.8 Å", "on_the_relaxed_bare_face": "each element's outermost atom lies at a depth of 0.0 Å for Te and 1.8 Å for Zr", "note": "The lattice lengths are the unstrained crystal's, and the bare levels the strained film's.", "bare_work_function_eV": 4.97}, "fit": "4 cells of ZrTe₂(0001) on 1 of TlF₃(101), with [1-100] along [010], in 52.9 Å² and 104 atoms; the film is strained by +0.7% and −4.7% in the plane and +1.7% along its normal", "values": {"electron_barrier_eV": -0.24, "hole_barrier_eV": 3.48, "work_of_separation_J_per_m2": 0.48, "shortest_distance_across_A": 2.96, "interface_dipole_eV": -2.51}, "standard_errors": {"electron_barrier_eV": 0.24, "hole_barrier_eV": 0.24, "interface_dipole_eV": 0.24}, "definitions": {"electron_barrier_eV": "The substrate's conduction edge less the Fermi level.", "hole_barrier_eV": "The Fermi level less the substrate's valence edge.", "work_of_separation_J_per_m2": "The energy to part the interface into two relaxed slabs, with the film still strained.", "shortest_distance_across_A": "The shortest distance between an atom of the substrate and one of the film.", "interface_dipole_eV": "How far joining raises the film's levels against the substrate's, from where a common vacuum level puts them.", "standard_errors": "Rough allowances for tied endings, a field in a slab, charge in r²SCAN's bands or a semimetal's gap on the k-mesh. They aren't statistical, and leave out the method's own error."}, "search": ["the learned potential PET-MAD, with D3's dispersion, relaxed 32 placings, and has a work of separation of 0.63 J/m² for this one", "TlF₃ ends, before relaxing and in one cell of its face, in F, F₃ at 1.0 Å, Tl at 1.5 Å, TlF₂ at 2.0 Å (the cut goes through a plane of F₂, and leaves it partly filled, with F)", "ZrTe₂ ends, before relaxing and in one cell of its face, in Te, Zr at 1.8 Å"], "other_endings": [], "bonding": "shortest distance across 2.96 Å (Te–F, the film's atom first); contacts within 1.17 times their covalent radii and 0.7 Å of both atoms' shortest: none", "structure": {"cell_A": [[6.957, 0.0, 0.0], [0.0, 7.602, 0.0], [0.0, 0.0, 44.8]], "symbols": "F F F F Tl Tl F F F F Tl Tl F F F F F F F F Tl Tl F F F F Tl Tl F F F F F F F F Tl Tl F F F F Tl Tl F F F F F F F F Tl Tl F F F F Tl Tl F F F F F F F F Tl Tl F F F F Tl Tl F F F F Te Zr Te Te Zr Te Te Zr Te Te Zr Te Te Zr Te Te Zr Te Te Zr Te Te Zr Te", "substrate_atoms": 80, "positions_from_the_learned_potential_A": [[1.75, 5.58, 6.81], [1.75, 1.9, 7.33], [3.82, 0.1, 7.55], [6.64, 0.09, 7.55], [1.74, 3.79, 8.19], [1.75, 7.29, 8.22], [3.97, 2.93, 8.52], [6.46, 2.92, 8.52], [3.16, 5.34, 8.89], [0.32, 5.34, 8.89], [5.23, 0.92, 9.0], [5.22, 4.47, 9.48], [2.99, 0.59, 9.9], [0.49, 0.59, 9.91], [5.22, 6.55, 10.05], [1.74, 3.13, 10.29], [5.21, 2.05, 10.84], [1.73, 6.14, 11.24], [3.94, 4.55, 11.35], [6.5, 4.55, 11.35], [1.74, 0.61, 11.8], [1.74, 4.16, 12.18], [3.95, 7.5, 12.4], [6.48, 7.5, 12.41], [3.02, 2.31, 12.52], [0.46, 2.31, 12.52], [5.22, 5.63, 12.79], [5.22, 1.59, 13.1], [3.02, 5.24, 13.63], [0.46, 5.24, 13.63], [5.22, 3.65, 13.75], [1.74, 0.14, 13.98], [5.22, 6.75, 14.64], [1.74, 3.24, 14.87], [3.94, 1.66, 14.99], [6.5, 1.66, 14.99], [1.74, 5.31, 15.52], [1.74, 1.26, 15.83], [3.94, 4.58, 16.1], [6.5, 4.58, 16.1], [3.02, 7.01, 16.21], [0.46, 7.01, 16.21], [5.22, 2.73, 16.48], [5.22, 6.29, 16.8], [3.02, 2.34, 17.33], [0.46, 2.34, 17.33], [5.22, 0.75, 17.45], [1.74, 4.84, 17.67], [5.22, 3.86, 18.34], [1.74, 0.34, 18.56], [3.94, 6.36, 18.68], [6.5, 6.36, 18.68], [1.74, 2.41, 19.21], [1.74, 5.96, 19.52], [3.92, 1.74, 19.84], [6.51, 1.74, 19.85], [2.98, 4.1, 19.98], [0.49, 4.1, 19.98], [5.22, 7.48, 20.08], [5.23, 3.46, 20.49], [3.03, 7.08, 20.97], [0.44, 7.08, 20.97], [5.2, 5.5, 21.13], [1.73, 1.9, 21.61], [5.19, 0.94, 22.0], [1.72, 5.2, 22.4], [3.97, 3.48, 22.45], [6.51, 3.43, 22.48], [1.74, 7.36, 22.75], [1.81, 3.24, 23.33], [3.69, 6.5, 23.57], [6.51, 6.34, 23.4], [2.96, 1.32, 23.94], [0.47, 1.07, 23.96], [5.27, 4.5, 23.97], [5.2, 0.41, 24.08], [3.27, 4.08, 24.86], [0.43, 4.01, 24.85], [5.26, 2.23, 25.14], [5.23, 6.11, 25.53], [5.33, 2.24, 37.99], [4.14, 0.33, 36.18], [6.42, 0.34, 34.37], [5.21, 2.24, 31.12], [4.02, 0.33, 29.28], [6.34, 0.35, 27.54], [5.33, 6.04, 37.99], [4.14, 4.13, 36.18], [6.42, 4.14, 34.37], [5.21, 6.05, 31.12], [4.02, 4.13, 29.29], [6.32, 4.13, 27.56], [1.85, 4.14, 37.99], [0.66, 2.23, 36.18], [2.95, 2.24, 34.37], [1.75, 4.15, 31.14], [0.57, 2.24, 29.32], [2.84, 2.25, 27.48], [1.85, 0.34, 37.99], [0.66, 6.03, 36.18], [2.95, 6.04, 34.37], [1.75, 0.34, 31.13], [0.56, 6.03, 29.3], [2.84, 6.03, 27.49]], "relaxed_positions_A": [[1.75, 5.58, 6.81], [1.75, 1.9, 7.33], [3.82, 0.1, 7.55], [6.64, 0.09, 7.55], [1.74, 3.79, 8.19], [1.75, 7.29, 8.22], [3.97, 2.93, 8.52], [6.46, 2.92, 8.52], [3.16, 5.34, 8.89], [0.32, 5.34, 8.89], [5.23, 0.92, 9.0], [5.22, 4.47, 9.48], [2.99, 0.59, 9.9], [0.49, 0.59, 9.91], [5.22, 6.55, 10.05], [1.74, 3.13, 10.29], [5.21, 2.05, 10.84], [1.73, 6.14, 11.24], [3.94, 4.55, 11.35], [6.5, 4.55, 11.35], [1.74, 0.61, 11.8], [1.74, 4.16, 12.18], [3.95, 7.5, 12.4], [6.48, 7.5, 12.41], [3.02, 2.31, 12.52], [0.46, 2.31, 12.52], [5.22, 5.63, 12.79], [5.22, 1.59, 13.1], [3.02, 5.24, 13.63], [0.46, 5.24, 13.63], [5.22, 3.65, 13.75], [1.74, 0.14, 13.98], [5.22, 6.75, 14.64], [1.74, 3.24, 14.87], [3.94, 1.66, 14.99], [6.5, 1.66, 14.99], [1.74, 5.31, 15.52], [1.74, 1.26, 15.83], [3.94, 4.58, 16.1], [6.5, 4.58, 16.1], [3.02, 7.01, 16.21], [0.46, 7.01, 16.21], [5.22, 2.73, 16.48], [5.22, 6.29, 16.8], [3.02, 2.34, 17.33], [0.46, 2.34, 17.33], [5.22, 0.75, 17.45], [1.74, 4.84, 17.67], [5.22, 3.86, 18.34], [1.74, 0.34, 18.56], [3.94, 6.36, 18.68], [6.5, 6.36, 18.68], [1.74, 2.41, 19.21], [1.74, 5.96, 19.52], [3.94, 1.72, 19.81], [6.51, 1.72, 19.81], [3.0, 4.11, 19.93], [0.48, 4.11, 19.93], [5.22, 7.47, 20.13], [5.22, 3.43, 20.51], [3.02, 7.11, 20.95], [0.45, 7.11, 20.95], [5.21, 5.5, 21.12], [1.74, 1.93, 21.53], [5.21, 0.97, 22.01], [1.74, 5.17, 22.26], [3.96, 3.47, 22.4], [6.49, 3.46, 22.41], [1.74, 7.3, 22.78], [1.78, 3.22, 23.3], [3.77, 6.45, 23.43], [6.6, 6.38, 23.4], [2.98, 1.24, 23.89], [0.49, 1.17, 23.88], [5.24, 4.49, 23.98], [5.22, 0.41, 24.12], [3.19, 4.12, 24.78], [0.4, 4.09, 24.76], [5.26, 2.35, 24.98], [5.2, 6.16, 25.48], [5.28, 2.25, 37.93], [4.09, 0.35, 36.12], [6.38, 0.35, 34.31], [5.21, 2.25, 31.13], [4.0, 0.36, 29.32], [6.31, 0.37, 27.55], [5.28, 6.06, 37.93], [4.09, 4.15, 36.12], [6.38, 4.16, 34.31], [5.21, 6.06, 31.13], [4.01, 4.16, 29.33], [6.29, 4.15, 27.57], [1.8, 4.16, 37.93], [0.61, 2.25, 36.12], [2.9, 2.26, 34.31], [1.73, 4.16, 31.15], [0.55, 2.26, 29.35], [2.82, 2.26, 27.51], [1.8, 0.35, 37.93], [0.61, 6.05, 36.12], [2.9, 6.06, 34.31], [1.73, 0.35, 31.14], [0.54, 6.05, 29.34], [2.81, 6.05, 27.53]], "largest_force_eV_per_A": 0.076}, "notes_on_the_results": {"warnings": ["TlF₃'s bare levels, and so the dipole, are those of its partly filled plane, and may be far from a real surface's. So may the line-up, where the crystals hardly bond.", "The Fermi level has reached r²SCAN's own conduction band, whose carriers hold it back, so the barriers are less sure. The edges are read just behind the relaxed atoms.", "A negative barrier's size isn't reliable, since the edges were corrected after the charge had settled, and the k-mesh misses the band's extremum. It means that there is little or no barrier, and that the other is about the gap.", "ZrTe₂ has few states at its Fermi level, which its faces, strain or doping can therefore move, and it's calculated without spin–orbit coupling.", "The calculated cell of TlF₃ differs in shape from its measured one by over 5%, so the fit and the strains may not be the real crystal's."]}, "run_times": ["structure search with the learned potential PET-MAD and D3 (104 atoms): 433 s on 16 vCPUs (AMD EPYC).", "r²SCAN+rVV10 potentials and edges of a bulk crystal in our DFT code (16 atoms): 5 s on 16 vCPUs (AMD EPYC).", "HSE06 band edges of a bulk crystal in our DFT code (16 atoms): 10 s on 16 vCPUs (AMD EPYC).", "r²SCAN+rVV10 relaxation of a slab in our DFT code, 3 runs (24 to 104 atoms): 25 to 161 s each on 16 vCPUs (AMD EPYC).", "r²SCAN+rVV10 single point of a slab in our DFT code (104 atoms): 260 s on 60 vCPUs (Intel Xeon).", "r²SCAN+rVV10 single point of a slab in our DFT code, 2 runs (24 to 80 atoms): 34 to 244 s each on 16 vCPUs (AMD EPYC)."]}